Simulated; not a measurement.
{"formula": "LaNi3Ir2", "space_group": "Cmmm", "property": "optical response and colour of a metal", "method": {"name": "r²SCAN", "program": "dft", "known_error": "In our tests on 21 metals, its reflectance near 633 nm missed the measured one by 4 percentage points in the median, but by 19 to 28 in copper, TiN and AuAl₂, and in an earlier test by 38 in VN."}, "notes": ["The spectrum is that of independent particles, without local fields or spin–orbit coupling. The free electrons' damping isn't calculated, but taken as 0.1 eV. The transitions between bands are smeared by 0.1 eV, and their lifetimes, which would smooth peaks and dips, are left out.", "A reflectance is a flat surface's at normal incidence, and the colour is that of its mirror reflection in daylight. They and ε are means over polarisations. The film is free-standing and has that mean ε, and the sunlight is AM1.5G. The sphere is far smaller than the wavelength, and a value for a range is a mean over photon energy.", "r²SCAN misplaces the f levels of La, so the transitions from or to them are unreliable.", "The lowest plasmon is taken as the first energy at which ε₁ rises through zero with an ε₂ under 2, or under 5 if that zero is sharp. The strongest peak of energy loss can lie far higher. Over 8 eV ε₁ often grazes zero, so the plasmon can be many eV wide, and another zero could have counted. Its energy hasn't been tested against measurement."], "values": {"unscreened_plasma_energy_of_free_electrons_eV": 4.02, "least_unscreened_plasma_energy_over_polarisations_eV": 3.58, "polarisation_of_plasmon_and_onset": "along a", "lowest_plasmon_eV": 13.43, "interband_onset_eV": null, "reflectance_percent": {"450 nm": 60, "550 nm": 66, "633 nm": 66, "650 nm": 66}, "permittivity_at_633_nm": {"ε1": -9.0, "ε2": 30}, "interband_ε2": {"0.5 eV": 103, "0.75 eV": 65, "1 eV": 59, "1.25 eV": 48, "1.5 eV": 36, "2 eV": 29, "3 eV": 14, "5 eV": 7.2}, "plasmonic_quality_−ε1/ε2_at_633_nm": 0.3, "colour_CIELAB": {"L*": 85, "a*": -1, "b*": 4, "C*": 4}, "sunlight_absorbed_by_an_opaque_piece_percent": 33, "daylight_through_a_10_nm_film_percent": 17, "width_of_hyperbolic_range_eV": 0.0, "absorption_of_a_small_sphere_in_water_um2_per_um3": {"400 to 700 nm": 13, "700 to 1350 nm": 3.4}, "mean_interband_ε2_from_800_to_2500_nm": 58}, "structure": {"cell": {"a": 5.268, "b": 8.747, "c": 4.008}, "sites": [["La", "2a", 0, 0, 0], ["Ni", "2c", 0.5, 0, 0.5], ["Ni", "4i", 0, 0.3422, 0], ["Ir", "4f", 0.25, 0.25, 0.5]], "relaxed_in": "r²SCAN", "starting_structure": "a guess, made by putting other elements into another crystal's structure, and relaxing or resizing it with learned potentials"}, "ground_state": {"method": "r²SCAN", "program": "dft", "energy_above_hull_meV_per_atom": 14, "magnetic_order": "none"}, "notes_on_the_results": {"notes": ["The free electrons' plasma energy is 4.02 eV (4.5 along a, 3.6 along b and 3.9 along c). The plasmon is given for light polarised along a, where the crystal conducts best. That polarisation's ε₁ first rises through zero at 11.13 eV, but with an ε₂ of 2.2 that is too damped to count as a plasmon. With such a loss a zero counts only if its width is under a fifth of its energy, and this one's width is 4.56 eV. The lowest zero that is sharp, or has little loss, is the plasmon at 13.43 eV.", "For light polarised along a, the ε₂ of the transitions between bands is already over 1 at 0.3 eV, the lowest energy that is looked at, so no onset is given. A clear window, in which it stays under 1 just above the plasmon, is looked for only where the plasmon lies under 5 eV.", "At 633 nm, depending on the polarisation, it reflects 66% along a, 65% along b and 67% along c, a contrast of 2 points.", "The absorption of a small sphere of it in water has no strong, clear peak between 0.5 and 5 eV, but rises to 73 μm² per μm³ by 5 eV. The sphere's plasmon needs ε₁ near −3.5 and a small ε₂.", "From 0.84 eV to 0.95 eV, ε₁ is negative for one polarisation and positive for another, and that is the widest of several such stretches. But to count as hyperbolic it has to be larger in size than ε₂ in both, and no such range is 0.05 eV wide. Within that stretch it comes nearest at 0.88 eV, where ε is −17 + 57i along a, 1.9 + 52i along b and −7.7 + 75i along c.", "The remaining notes are on the crystal's structure and ground state.", "The crystal lies 14 meV per atom above another structure of this formula, one built by analogy with a form of LaIr₂Zn₃, in space group P6/mmm."]}, "run_times": {"this_property": ["r²SCAN single point with independent-particle optics (6 atoms, 672 k-points, 336-point k-mesh for the optics, 117 bands, k·p interpolation between the k-points): 89 s on 4 vCPUs (AMD EPYC)."]}}